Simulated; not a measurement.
{"title": "HF breaking the last Si–O back bond of (*O)SiF₃, with NH₃ as the proton's relay, on α-quartz SiO₂(10-10) with 7.6 vicinal silanols per nm² (after 2 HF)", "sort": "cleavage of the last back bond", "process": "chemical etching, by neutral molecules or atoms in a vacuum, with no ions, light or solvent", "equation": "(*O)SiF₃ + HF(g) + NH₃(g) → *OH + NH₃(g) + SiF₄(g)", "notation": "A star marks an atom that is bound to the rest of the solid, a dot a dangling bond, and (g) one molecule or atom in the gas.", "surface": "α-quartz SiO₂(10-10) with 7.6 vicinal silanols per nm². On the reacting Si atom, F took the place of OH. The surface had already been through (*O)₃SiF + HF(g) → (*O)₂SiF₂ + *OH. Then came (*O)₂SiF₂ + HF(g) → (*O)SiF₃ + *OH. Each earlier step gave the lowest such product that a search found, whatever its barrier.", "molecules": ["HF, hydrogen fluoride", "NH₃, ammonia"], "series": [{"series": "A molecule breaks one of a surface atom's bonds (the etchant: HF; the surface: α-quartz SiO₂(10-10) with 7.6 vicinal silanols per nm²; the site: 1; the bond: to *O (a back bond); the atom's end groups: F₃; the atom's bonds to the solid: 1; the earlier steps: 2 × HF)", "what_changes": "the proton's relay", "here": "NH₃"}, {"series": "A molecule breaks one of a surface atom's bonds (the etchant: HF; the proton's relay: NH₃; the atom's end groups: F₃; the atom's bonds to the solid: 1; the earlier steps: 2 × HF; the kind of bond: one to the solid)", "what_changes": "the surface and its site", "here": "α-quartz SiO₂(10-10) with 7.6 vicinal silanols per nm²; site 1; (*O)SiF₃; bond to *O (a back bond)"}, {"series": "A molecule breaks one of a surface atom's bonds (the etchant: HF; the proton's relay: NH₃; the surface: α-quartz SiO₂(10-10) with 7.6 vicinal silanols per nm²; the site: 1; the atom's end groups at first: F; the kind of bond: one to the solid; the earlier steps' gas: HF)", "what_changes": "the number of earlier steps on that atom", "here": "2, (*O)SiF₃, bond to *O (a back bond)"}], "method": {"slab": "The slab was cut from the bulk crystal, with six planes of Si. Its lowest layers are held at the bulk's places, and their cut bonds are capped with OH. Its top was annealed with the learned potential PET-MAD-S 1.6, and r²SCAN+rVV10 then chose among several forms. For this record DFT relaxed all but the 50 held atoms of the slab's 123 (Si₃₀H₂₁O₆₉F₃), in a periodic cell of 11.12 by 11.80 Å at 85° (1.31 nm²) that is 25 Å high. The cell's sides and the held atoms' places were set beforehand, with our DFT code, another plane-wave PAW code.", "dft": "Plane-wave PAW DFT in VASP 6.6.1, with a cutoff of 500 eV, the Γ point alone, Gaussian smearing of 0.01 eV and a dipole correction. Each gas is one molecule in a box, at the same cutoff. The PAW datasets are VASP's F_GW_new, H_GW, N_GW_new, O_GW_new and Si, whose projectors are applied in real space on slabs. Structures were converged on r²SCAN+rVV10's own forces, to 0.03 eV/Å unless a doubt says otherwise, by our optimiser, in which a learned potential only chooses the next point. Each energy is then a single point from a fresh start, with its total moment held at a whole number. Where a closed shell on a slab had orbitals that polarise easily, or a narrow gap, a start with opposed moments was tried too, and a triplet if that won, if the gap was narrow or, in r²SCAN+rVV10, if one atom had filled and empty levels close together. A molecule with a small gap was tried at other total moments. Other methods began from r²SCAN+rVV10's moments, and on a slab kept an open shell's total. The lowest state is given, and that search can miss a lower one. The values in HSE06-D3(BJ), rev-vdW-DF2 and RPBE are such single points on r²SCAN+rVV10's structures, and not those methods' own minima or saddles. RPBE has no dispersion term, so can put a state that dispersion binds, as it does a large adsorbed molecule, far too high. Short launches in RPBE start each run, seed its spins, and print the charges of r²SCAN+rVV10's orbitals, which they then hold still. Their energies and forces, of which VASP can warn, aren't used. HSE06's exact exchange is on VASP's coarser grid (PRECFOCK = Fast), which by an estimate puts about 1% of such cases off by 0.02 to 0.05 eV, or over 10% of a small value.", "search": "Paths were searched with the potential PET-MAD (PET-MAD-S 1.6, learned from r²SCAN without spin), with D3(BJ) added. From 1 choice of reacting atoms it relaxed 152 poses with the bonds half made, tried to climb from 4 of them to saddles, and drove the bonds from 16 other starts, and found 8 paths, repeats included. 3 of the lowest paths were then tried in DFT. The record gives one that runs downhill from the gas if there is one, and otherwise the lowest, preferring those without side reactions. Each saddle has a negative curvature in DFT, and was followed down on both sides. A lower path, or another reaction altogether, may exist. Any barrier between the gas and the path's start wasn't searched for in DFT. Beside those counts, a second search from 21 new starts, with another learned potential, offered DFT two further paths. The path that is given came from it. The lowest product was also sought by a second search, from new starts. Adsorbed forms were then sought again, by 236 relaxations on PET-MAD, this time also keeping those in which a proton passes to a base. DFT relaxed 4 of the new forms, which gave the adsorbed complex.", "clusters": "A value “on a cluster” is the slab's in HSE06-D3(BJ), plus the named method's less HSE06-D3(BJ)'s on H11F4NO2Si3, which is cut from each structure around the reacting atoms, with H on its 6 cut bonds. A gas is its own cluster. Those runs are PySCF's, all-electron and scalar-relativistic (X2C), with density fitting and no counterpoise correction. The functionals are in x2c-TZVPPall with added diffuse functions, and the VV10 and rVV10 terms are evaluated on densities that were converged without them. CCSD(T) is on restricted Hartree–Fock orbitals in x2c-TZVPPall, with a frozen core, and without the empty natural orbitals that MP2 and HSE06 hardly fill. MP2 adds those orbitals and the step to x2c-QZVPPall with diffuse functions, without extrapolating. Whatever the cluster leaves out, such as most of a molecule's binding by dispersion, stays the hybrid's. As a test of the cut, the change from r²SCAN+rVV10 to HSE06-D3(BJ) in the barrier differs by 0.03 eV between cluster and slab, or 2% of that value. In six steps of deposition, ωB97M-V's values on a cluster lay a mean 0.07 eV (6%) from its values on the whole slab in our DFT code, mostly binding more, and 0.19 eV (25%) for one adsorption.", "zero_point_terms": "They are harmonic, from the vibrations of 12 atoms at and around the reacting bonds, with all the others held. DFT's are from central differences of 0.03 Å, which soften the turning of an X–H, so that a free H₂'s or HF's reads up to about 200i cm⁻¹. "}, "known_errors": ["Where 17 saddles from the same search were set against experiments, mostly for small molecules on silicon and metals, r²SCAN+rVV10's energy from the gas was off by 0.38 eV on average (70% of their mean size), and too low in 16. Against seven measured activation energies of eliminations from silanes, halodisilanes and germanes in the gas, r²SCAN+rVV10 with zero-point terms was off by 0.18 eV on average (8%), and missed our mark on the changes between like reactions (0.28 eV off, or about 100% of their mean size). On those molecules ωB97M-V (7%) and CCSD(T) (5%) met our marks. The highest step of one atom's removal didn't predict the measured activation energies of eight whole etches of Si and SiO₂, and missed our mark. Three of those, all by halogens or their atoms, had a stage for which no path to a stable product was found, and the other five were off by 0.8 eV on average (about 80%). These checks, and any counts of repeated searches, are from calculations in our DFT code, another code. The quickest 26 of 28 steps that were searched afresh in both codes had the same sort of outcome, though in one a search found only a part of the path. Their r²SCAN+rVV10 barriers and other energies differed by a mean 0.018 eV (under 2%), and by at most 0.05 eV but for two reaction energies (0.13 and 0.28 eV), whose searches probably found different products. The other 2 weren't compared.", "In a random 44 steps with a whole barrier, a harder search from another seed moved that by a mean 0.04 eV (3%), and lowered no highest saddle by over 0.05 eV, but in two it found only a barrier 0.3 or 0.5 eV (5 or 48%) higher. Of eight with a partial or stray path, it lowered one by 1.05 eV (75% of those barriers' mean). Of 11 with no barrier, it gave a saddle in one. ", "Energies are electronic ones, extrapolated to no smearing, with no zero-point, thermal or entropy terms and no spin–orbit coupling. They hold for this slab and coverage, and the slab's size wasn't varied for this case.", "A lower adsorbed form may still lie nearby. ", "A surface that earlier steps prepared may not be in its lowest form. "], "doubts": ["Some of these results are doubtful; see the notes after them."], "reacting_bonds": {"mechanism_searched": "The reacting Si atom gains F, and the O atom from which it parts gains H. The proton goes by way of NH₃, which takes it and gives up one of its own.", "site_and_mechanism": "by a relay", "bonds_to_form": ["Si71–F124", "N126–H125", "O77–H127"], "bonds_to_break": ["F124–H125", "N126–H127", "Si71–O77"]}, "outcome": "Two saddles were found on the path. The step's largest rise is from the adsorbed complex to the products apart.", "values": [{"quantity": "barrier", "definition": "The energy of saddle 2 less that of the adsorbed complex. It's the path's largest rise from a minimum to a later saddle. The path itself starts 0.55 eV above the latter, and no barrier between those two was calculated.", "eV": {"r²SCAN+rVV10": 1.38, "CCSD(T) on a cluster": 1.48, "HSE06-D3(BJ)": 1.54, "rev-vdW-DF2": 1.42, "RPBE": 1.48, "ωB97M-V on a cluster": 1.42}, "agreement": "The slab's 3 methods with dispersion span 0.16 eV, or 12% of r²SCAN+rVV10's value.", "zero_point_term_to_add_eV": {"r²SCAN+rVV10": -0.06}}, {"quantity": "saddle's energy from the gas", "definition": "The energy of saddle 2 less that of the reactants apart. It's negative where the saddle lies below the gas's level.", "eV": {"r²SCAN+rVV10": -0.42, "CCSD(T) on a cluster": -0.02, "HSE06-D3(BJ)": -0.13, "rev-vdW-DF2": -0.29, "RPBE": 0.62, "ωB97M-V on a cluster": -0.18}, "agreement": "The slab's 3 methods with dispersion agree on the sign, and span 0.29 eV, or 69% of r²SCAN+rVV10's value. RPBE, without dispersion, has the opposite sign to r²SCAN+rVV10.", "zero_point_term_to_add_eV": {"r²SCAN+rVV10": 0.18}}, {"quantity": "reverse barrier", "definition": "The energy of saddle 2 less that of the path's end. It's the largest such rise on the way back from the path's end.", "eV": {"r²SCAN+rVV10": 0.83, "CCSD(T) on a cluster": 0.99, "HSE06-D3(BJ)": 0.99, "rev-vdW-DF2": 0.89, "RPBE": 1.44, "ωB97M-V on a cluster": 0.86}, "agreement": "The slab's 3 methods with dispersion span 0.16 eV, or 19% of r²SCAN+rVV10's value.", "zero_point_term_to_add_eV": {"r²SCAN+rVV10": -0.01}}, {"quantity": "largest rise", "definition": "Each method's own largest rise from one state to a later one, between the reactants and the products, among the states that it calculated. In r²SCAN+rVV10 it's from the adsorbed complex to the products apart. In r²SCAN+rVV10 its surface after the step lies 0.18 eV above the lowest product found, so a better way to the gas may need up to that much less.", "eV": {"r²SCAN+rVV10": 1.74, "CCSD(T) on a cluster": 1.48, "HSE06-D3(BJ)": 1.61, "rev-vdW-DF2": 1.56, "RPBE": 1.48, "ωB97M-V on a cluster": 1.57}, "agreement": "The slab's 3 methods with dispersion span 0.18 eV, or 10% of r²SCAN+rVV10's value.", "zero_point_term_to_add_eV": {"r²SCAN+rVV10": -0.17}}, {"quantity": "adsorption energy", "definition": "The energy of the adsorbed complex less that of the reactants apart. It's negative where the gas binds, and includes a proton's move to a base. Only places near the reacting sites were searched.", "eV": {"r²SCAN+rVV10": -1.81, "CCSD(T) on a cluster": -1.5, "HSE06-D3(BJ)": -1.67, "rev-vdW-DF2": -1.71, "RPBE": -0.86, "ωB97M-V on a cluster": -1.61}, "agreement": "The slab's 3 methods with dispersion agree on the sign, and span 0.14 eV, or 8% of r²SCAN+rVV10's value. RPBE, without dispersion, has the same sign as r²SCAN+rVV10.", "zero_point_term_to_add_eV": {"r²SCAN+rVV10": 0.24}}, {"quantity": "reaction energy", "definition": "The energy of the products apart less that of the reactants apart. It's negative where the step releases energy. The surface after was relaxed from this path's end, and may not be in its lowest form.", "eV": {"r²SCAN+rVV10": -0.07, "CCSD(T) on a cluster": -0.06, "HSE06-D3(BJ)": -0.07, "rev-vdW-DF2": -0.15, "RPBE": -0.67, "ωB97M-V on a cluster": -0.04}, "agreement": "The slab's 3 methods with dispersion agree on the sign, and span 0.08 eV. RPBE, without dispersion, has the same sign as r²SCAN+rVV10.", "zero_point_term_to_add_eV": {"r²SCAN+rVV10": 0.07}}, {"quantity": "reaction energy to the lowest product found", "definition": "The same equation's energy, to the lowest product of a separate search over sites and conformers, which a learned potential proposed and DFT relaxed. No path to that product was calculated. This case's series take this value. Its route or site: by a relay. In it O77 is bonded to H127 and Si67; H127 is bonded to O77.", "eV": {"r²SCAN+rVV10": -0.25, "HSE06-D3(BJ)": -0.24, "rev-vdW-DF2": -0.32, "RPBE": -0.84}, "agreement": "The slab's 3 methods with dispersion agree on the sign, and span 0.08 eV, or 32% of r²SCAN+rVV10's value. RPBE, without dispersion, has the same sign as r²SCAN+rVV10."}, {"quantity": "reaction energy before anything leaves", "definition": "The energy of the path's end less that of the reactants apart.", "eV": {"r²SCAN+rVV10": -1.25, "CCSD(T) on a cluster": -1.01, "HSE06-D3(BJ)": -1.12, "rev-vdW-DF2": -1.18, "RPBE": -0.82, "ωB97M-V on a cluster": -1.04}, "agreement": "The slab's 3 methods with dispersion agree on the sign, and span 0.13 eV, or 10% of r²SCAN+rVV10's value. RPBE, without dispersion, has the same sign as r²SCAN+rVV10.", "zero_point_term_to_add_eV": {"r²SCAN+rVV10": 0.18}}, {"quantity": "desorption energy of what leaves", "definition": "The energy of the products apart less that of the path's end. It includes the surface's relaxation afterwards, and no barrier to it was searched for. In r²SCAN+rVV10 its surface after the step lies 0.18 eV above the lowest product found, so a better way to the gas may need up to that much less.", "eV": {"r²SCAN+rVV10": 1.18, "CCSD(T) on a cluster": 0.95, "HSE06-D3(BJ)": 1.05, "rev-vdW-DF2": 1.02, "RPBE": 0.15, "ωB97M-V on a cluster": 1.01}, "agreement": "The slab's 3 methods with dispersion agree on the sign, and span 0.16 eV, or 14% of r²SCAN+rVV10's value. RPBE, without dispersion, has the same sign as r²SCAN+rVV10.", "zero_point_term_to_add_eV": {"r²SCAN+rVV10": -0.12}}], "rate_constants": {"about": "log₁₀ of rates in s⁻¹ over one saddle at one site, by harmonic transition-state theory. Each takes its method's energies, and r²SCAN+rVV10's quantum vibrations of the atoms that the zero-point terms cover, with those under 50 cm⁻¹ raised to that. The spread is that of the methods with dispersion. It isn't the whole error, since tunnelling, other paths, anharmonic motion and the other atoms' entropy are left out. None is given where a barrier is too low for the theory, or from a molecule that the method binds by under 3kT. They haven't been checked against measurements, and aren't rates of growth or etching.", "tables": [{"of": "From the adsorbed complex over saddle 2. The products lie above this saddle, so the whole step can be far slower.", "rates": [{"celsius": 25, "log10_per_second": {"r²SCAN+rVV10": -9.9, "CCSD(T) on a cluster": -11.5, "HSE06-D3(BJ)": -12.5, "rev-vdW-DF2": -10.6, "RPBE": -11.6, "ωB97M-V on a cluster": -10.6}, "spread_in_decades": 2.6}, {"celsius": 250, "log10_per_second": {"r²SCAN+rVV10": -0.2, "CCSD(T) on a cluster": -1.1, "HSE06-D3(BJ)": -1.7, "rev-vdW-DF2": -0.6, "RPBE": -1.1, "ωB97M-V on a cluster": -0.6}, "spread_in_decades": 1.5}, {"celsius": 600, "log10_per_second": {"r²SCAN+rVV10": 5.0, "CCSD(T) on a cluster": 4.5, "HSE06-D3(BJ)": 4.1, "rev-vdW-DF2": 4.8, "RPBE": 4.4, "ωB97M-V on a cluster": 4.8}, "spread_in_decades": 0.9}]}, {"of": "Backwards from the path's end over saddle 2. The molecule can desorb instead, so this doesn't rank gases by how readily they react.", "rates": [{"celsius": 25, "log10_per_second": {"r²SCAN+rVV10": -2.6, "CCSD(T) on a cluster": -5.5, "HSE06-D3(BJ)": -5.3, "rev-vdW-DF2": -3.7, "RPBE": null, "ωB97M-V on a cluster": -3.2}, "spread_in_decades": 2.9}, {"celsius": 250, "log10_per_second": {"r²SCAN+rVV10": 3.2, "CCSD(T) on a cluster": 1.5, "HSE06-D3(BJ)": 1.6, "rev-vdW-DF2": 2.6, "RPBE": null, "ωB97M-V on a cluster": 2.8}, "spread_in_decades": 1.7}, {"celsius": 600, "log10_per_second": {"r²SCAN+rVV10": 6.3, "CCSD(T) on a cluster": 5.3, "HSE06-D3(BJ)": 5.3, "rev-vdW-DF2": 5.9, "RPBE": null, "ωB97M-V on a cluster": 6.1}, "spread_in_decades": 1.0}]}]}, "notes": ["In the adsorbed complex a proton is already shared or has passed to a base, and no other bond has changed. That is the lowest state found before the highest saddle.", "Where two minima follow each other on the path, the saddle between them wasn't located. They can differ in conformation or in bonding."], "states": {"about": "All of these are r²SCAN+rVV10's, unless a key names another method. An atom's number is its place in the cell, and a bonded neighbour is any atom within about 1.3 times the sum of the covalent radii, which at a saddle can be a mere contact. Energies count from the surface before the step, with any arriving gas far away. An imaginary wavenumber is from DFT's curvature along a direction that the optimiser's model gave, so its size is roughly a lower limit. Stiff vibrations are the harmonic ones above 1300 cm⁻¹, of the atoms around the reacting bonds alone. A slab's gap and edges are those of the whole thin slab at its k-points, surface states and underside included, so they aren't the material's own. Where a molecule has no bound empty level, its LUMO is a state of its box. The dipole is the whole cell's, and is positive where its positive end is on top. Bader's charges are from VASP's smooth valence density, in basins that critic2 found, and in tests lay up to 0.23 e from those of our DFT code (about 6% of Si's, and 10% of H's). ", "in_order": [{"state": "the surface before the step", "is": "a minimum", "lengths_Å": {"Si71–O77": 1.6}, "bonded_neighbours_Å": {"Si71": "F119 1.57, F120 1.57, F122 1.57, O77 1.60", "O77": "Si71 1.60, Si67 1.64"}, "bader_charges_e": {"Si71": 3.28, "O77": -1.62}, "gap_eV": {"r²SCAN+rVV10": 6.17, "HSE06-D3(BJ)": 7.29}, "band_edges_from_the_vacuum_eV": {"r²SCAN+rVV10": {"highest_filled": -8.33, "lowest_empty": -2.16}, "HSE06-D3(BJ)": {"highest_filled": -9.28, "lowest_empty": -2.0}}, "dipole_e_Å": -0.33, "angles_deg": {"Si71–O77–Si67": 134}}, {"state": "the first arriving gas", "is": "a molecule of HF", "lengths_Å": {"F124–H125": 0.92}, "stiff_vibrations_per_cm": [4055], "bonded_neighbours_Å": {"F124": "H125 0.92", "H125": "F124 0.92"}, "bader_charges_e": {"F124": -0.77, "H125": 0.77}, "homo_lumo_gap_eV": {"r²SCAN+rVV10": 9.72, "HSE06-D3(BJ)": 10.73}}, {"state": "the second arriving gas", "is": "a molecule of NH₃", "lengths_Å": {"N126–H127": 1.01}, "stiff_vibrations_per_cm": [1663, 1665, 3449, 3570, 3574], "bonded_neighbours_Å": {"N126": "H128 1.01, H127 1.01, H129 1.01", "H127": "N126 1.01"}, "bader_charges_e": {"N126": -1.23, "H127": 0.41}, "homo_lumo_gap_eV": {"r²SCAN+rVV10": 6.21, "HSE06-D3(BJ)": 6.75}}, {"state": "the adsorbed complex", "is": "a minimum off the path, the lowest that was found before the step's heavy atoms react, which may lie at another site", "energy_eV": -1.81, "lengths_Å": {"N126–H125": 1.09, "F124–H125": 1.45, "N126–H127": 1.04, "F124–H109": 1.44, "F124–H115": 1.57}, "bonded_neighbours_Å": {"H109": "O104 1.02", "H115": "O111 1.00", "F124": "none", "H125": "N126 1.09", "N126": "H128 1.01, H129 1.02, H127 1.04, H125 1.09", "H127": "N126 1.04"}, "bader_charges_e": {"H109": 0.71, "H115": 0.71, "F124": -0.8, "H125": 0.6, "N126": -1.33, "H127": 0.57, "sum over the atoms from the gas": 0.06}, "gap_eV": {"r²SCAN+rVV10": 6.14, "HSE06-D3(BJ)": 7.23}, "dipole_e_Å": 0.32}, {"state": "the path's start", "is": "a minimum", "energy_eV": -1.26, "lengths_Å": {"Si71–F124": 3.08, "N126–H125": 1.28, "O77–H127": 4.2, "F124–H125": 1.14, "N126–H127": 1.02, "Si71–O77": 1.6}}, {"state": "saddle 1", "is": "a saddle", "energy_eV": -1.24, "lengths_Å": {"Si71–F124": 2.59, "N126–H125": 1.19, "O77–H127": 3.73, "F124–H125": 1.23, "N126–H127": 1.03, "Si71–O77": 1.59}, "angles_deg": {"H125–F124–Si71": 107, "O77–Si71–F124": 84, "F124–H125–N126": 176, "H127–N126–H125": 107, "N126–H127–O77": 104, "Si71–O77–H127": 81}, "stiff_vibrations_per_cm": [1451, 1507, 1550, 1696, 1706, 3216, 3498, 3567], "bonded_neighbours_Å": {"Si71": "F119 1.56, F120 1.59, F122 1.60, O77 1.59", "O77": "Si71 1.59, Si67 1.64", "F124": "H125 1.23", "H125": "N126 1.19, F124 1.23", "N126": "H128 1.01, H129 1.02, H127 1.03, H125 1.19", "H127": "N126 1.03"}, "bader_charges_e": {"Si71": 3.28, "O77": -1.62, "F124": -0.78, "H125": 0.64, "N126": -1.3, "H127": 0.54}, "gap_eV": {"r²SCAN+rVV10": 6.03, "HSE06-D3(BJ)": 7.13}, "dipole_e_Å": 0.23}, {"state": "intermediate 1", "is": "a minimum", "energy_eV": -1.71, "lengths_Å": {"Si71–F124": 1.71, "N126–H125": 1.05, "O77–H127": 3.22, "F124–H125": 1.63, "N126–H127": 1.05, "Si71–O77": 1.65}}, {"state": "intermediate 2", "is": "a minimum", "energy_eV": -1.71, "lengths_Å": {"Si71–F124": 1.71, "N126–H125": 1.02, "O77–H127": 2.94, "F124–H125": 3.22, "N126–H127": 1.05, "Si71–O77": 1.65}, "bonded_neighbours_Å": {"Si71": "F119 1.60, F120 1.63, F122 1.70, F124 1.71, O77 1.65", "O77": "Si67 1.61, Si71 1.65", "F124": "Si71 1.71", "H125": "N126 1.02", "N126": "H128 1.02, H125 1.02, H127 1.05, H129 1.05", "H127": "N126 1.05"}, "bader_charges_e": {"Si71": 3.3, "O77": -1.62, "F124": -0.85, "H125": 0.52, "N126": -1.35, "H127": 0.61}, "gap_eV": {"r²SCAN+rVV10": 6.12, "HSE06-D3(BJ)": 7.18}, "dipole_e_Å": 0.2}, {"state": "saddle 2", "is": "a saddle", "energy_eV": -0.42, "lengths_Å": {"Si71–F124": 1.6, "N126–H125": 1.01, "O77–H127": 1.07, "F124–H125": 2.83, "N126–H127": 1.54, "Si71–O77": 2.59}, "angles_deg": {"H125–F124–Si71": 97, "O77–Si71–F124": 75, "F124–H125–N126": 104, "H127–N126–H125": 110, "N126–H127–O77": 175, "Si71–O77–H127": 84}, "stiff_vibrations_per_cm": [1449, 1629, 1652, 2036, 3449, 3567, 3576], "bonded_neighbours_Å": {"Si71": "F119 1.58, F124 1.60, F120 1.60, F122 1.61, O65 2.16", "O77": "H127 1.07, Si67 1.63", "F124": "Si71 1.60", "H125": "N126 1.01", "N126": "H129 1.01, H125 1.01, H128 1.01", "H127": "O77 1.07"}, "bader_charges_e": {"Si71": 3.29, "O77": -1.5, "F124": -0.84, "H125": 0.45, "N126": -1.24, "H127": 0.63}, "gap_eV": {"r²SCAN+rVV10": 6.04, "HSE06-D3(BJ)": 7.12}, "dipole_e_Å": -0.26, "other_bonds_since_the_reactants": "O65–Si71 formed"}, {"state": "the path's end", "is": "a minimum", "energy_eV": -1.25, "lengths_Å": {"Si71–F124": 1.56, "N126–H125": 1.02, "O77–H127": 1.03, "F124–H125": 2.81, "N126–H127": 1.64, "Si71–O77": 3.8}, "stiff_vibrations_per_cm": [1308, 1648, 1675, 2642, 3407, 3519, 3560], "bonded_neighbours_Å": {"Si71": "F119 1.56, F124 1.56, F122 1.56, F120 1.57", "O77": "H127 1.03, Si67 1.63", "F124": "Si71 1.56", "H125": "N126 1.02", "N126": "H125 1.02, H128 1.02, H129 1.02", "H127": "O77 1.03"}, "bader_charges_e": {"Si71": 3.3, "O77": -1.51, "F124": -0.83, "H125": 0.44, "N126": -1.31, "H127": 0.67}, "gap_eV": {"r²SCAN+rVV10": 6.21, "HSE06-D3(BJ)": 7.3}, "dipole_e_Å": 0.25}, {"state": "the surface after the step", "is": "a minimum", "lengths_Å": {"O77–H127": 0.96}, "stiff_vibrations_per_cm": [3811], "bonded_neighbours_Å": {"O77": "H127 0.96, Si67 1.65", "H127": "O77 0.96"}, "bader_charges_e": {"O77": -1.46, "H127": 0.68}, "gap_eV": {"r²SCAN+rVV10": 6.33, "HSE06-D3(BJ)": 7.45}, "band_edges_from_the_vacuum_eV": {"r²SCAN+rVV10": {"highest_filled": -8.13, "lowest_empty": -1.8}, "HSE06-D3(BJ)": {"highest_filled": -9.05, "lowest_empty": -1.6}}, "dipole_e_Å": -0.02}, {"state": "the first leaving gas", "is": "a molecule of NH₃", "lengths_Å": {"N126–H125": 1.01}, "stiff_vibrations_per_cm": [1662, 1664, 3447, 3569, 3571], "bonded_neighbours_Å": {"H125": "N126 1.01", "N126": "H125 1.01, H129 1.01, H128 1.01"}, "bader_charges_e": {"H125": 0.41, "N126": -1.22}, "homo_lumo_gap_eV": {"r²SCAN+rVV10": 6.21, "HSE06-D3(BJ)": 6.75}}, {"state": "the second leaving gas", "is": "a molecule of SiF₄", "lengths_Å": {"Si71–F124": 1.56}, "bonded_neighbours_Å": {"Si71": "F122 1.56, F120 1.56, F119 1.56, F124 1.56", "F124": "Si71 1.56"}, "bader_charges_e": {"Si71": 3.3, "F124": -0.82}, "homo_lumo_gap_eV": {"r²SCAN+rVV10": 10.5, "HSE06-D3(BJ)": 11.51}}]}, "structures": {"about": "Positions in Å of the reacting groups and the atoms that hold them, with the vacuum along +z. The minima and saddles are r²SCAN+rVV10's. The slab is periodic in its plane, so two bonded atoms may be printed a cell apart.", "the path's start": "O65 2.56 9.12 13.45; Si67 5.31 7.16 13.59; Si71 4.68 9.38 15.57; O77 5.18 8.66 14.25; F119 3.51 8.67 16.31; F120 5.88 9.60 16.58; F122 4.21 10.85 15.23; F124 5.59 6.77 16.93; H125 6.71 6.56 17.01; N126 7.97 6.41 17.06; H127 8.38 7.18 16.53; H128 8.31 6.45 18.02; H129 8.30 5.54 16.65", "saddle 1": "O65 2.58 9.12 13.41; Si67 5.30 7.14 13.58; Si71 4.67 9.39 15.59; O77 5.14 8.60 14.30; F119 3.34 8.99 16.30; F120 5.87 9.62 16.62; F122 4.44 10.90 15.13; F124 5.11 7.15 16.80; H125 6.29 7.14 17.13; N126 7.46 7.19 17.39; H127 7.92 7.67 16.60; H128 7.60 7.73 18.23; H129 7.87 6.27 17.51", "saddle 2": "O65 2.51 9.27 13.83; Si67 5.32 7.21 13.60; Si71 3.33 9.65 15.80; O77 5.24 8.65 14.37; F119 1.95 10.27 16.26; F120 4.27 9.80 17.08; F122 4.03 10.86 14.98; F124 3.14 8.07 15.90; H125 5.59 7.53 17.21; N126 6.28 8.07 16.70; H127 5.70 8.45 15.32; H128 6.45 8.91 17.24; H129 7.15 7.55 16.64", "the path's end": "O65 2.67 9.35 13.02; Si67 5.22 7.14 13.66; Si71 2.54 9.73 17.09; O77 4.79 8.59 14.25; F119 1.05 10.05 17.41; F120 3.44 10.22 18.28; F122 3.01 10.46 15.80; F124 2.76 8.19 16.94; H125 5.52 8.44 17.41; N126 5.86 9.02 16.65; H127 5.12 8.79 15.20; H128 5.91 9.98 16.99; H129 6.82 8.73 16.46"}, "notes_on_the_results": {"doubts": ["The path's start lies 0.55 eV above the adsorbed complex. No path up to it was converged, so a higher saddle may lie there."]}, "run_times": ["search for the lowest product with the learned potential PET-MAD and D3(BJ), 4 runs (121 to 129 atoms): 533 to 834 s each on 16 vCPUs (AMD EPYC).", "relaxations with the learned potential PET-MAD and D3(BJ) (123 atoms): 735 s on 8 vCPUs (AMD EPYC).", "search for the step's paths with the learned potential PET-MAD and D3(BJ) (129 atoms): 5,678 s on 16 vCPUs (AMD EPYC).", "starts for a second search with the learned potential PET-MAD and D3(BJ) (129 atoms): 409 s on 8 vCPUs (AMD EPYC).", "searches for saddles and their ends with a learned potential, and not DFT (129 atoms): 76 s on one shared H100.", "single points on a second search's paths with the learned potential PET-MAD and D3(BJ) (129 atoms): 385 s on 4 vCPUs (AMD EPYC).", "first guesses at the step's saddles with the learned potential PET-MAD and D3(BJ) (125 atoms): 617 s on 16 vCPUs (AMD EPYC).", "relaxations with a learned potential, and not DFT (120 atoms): 29 s on one shared H100.", "checks of the proposed structures with the learned potential PET-MAD and D3(BJ) (125 atoms): 45 s on 8 vCPUs (AMD EPYC).", "search for adsorbed complexes with the learned potential PET-MAD and D3(BJ), 2 runs (129 atoms): 1,130 to 1,707 s each on 16 vCPUs (AMD EPYC, Intel Xeon).", "single points of a molecule or a capped cluster in HSE06-D3(BJ), ωB97M-V, r²SCAN+rVV10, in a triple-zeta basis, in PySCF, 11 runs (2 to 21 atoms): 10 to 281 s each on 8 vCPUs (AMD EPYC, Intel Xeon).", "CCSD(T) of a molecule or a capped cluster in a triple-zeta basis, with MP2 in a quadruple-zeta one, in PySCF, 6 runs (15 to 21 atoms): 416 to 2,174 s each on 16 vCPUs (AMD EPYC, Intel Xeon).", "CCSD(T) of a molecule or a capped cluster in a triple-zeta basis, with MP2 in a quadruple-zeta one, in PySCF, 5 runs (2 to 12 atoms): 10 to 92 s each on 8 vCPUs (AMD EPYC, Intel Xeon)."]}